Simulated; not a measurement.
{"material": "amorphous SiO₂/largely crystalline HfO₂ with an oxide layer of 50% Al and 50% Ba", "family": "dipole layers between amorphous silica and largely crystalline hafnia", "design": {"dopant": "Ba", "codopant": "Al", "share": 50}, "added_cations_1e14_per_cm2": {"Al": 3.63, "Ba": 3.63}, "method": "Learned potentials made this structure. NEP89 quenched the two films, and PET-MAD relaxed them, and then, with every mass set to 25 u, melted the middle of the stack at 5000 K, held it at 3200 K for 4.5 ps, cooled it to 1400 K in 9 ps and then to 100 K, and relaxed it. r²SCAN at 500 eV (PAW, Γ point, dipole correction) then relaxed it for up to 12 steps, towards 0.12 eV/Å. Atoms tagged 0 stayed where the potentials put them, and those tagged 2 moved as one body. The undoped stacks' and crystalline oxides' values were calculated beforehand in the DFT code, with the same PAW files. A threshold shift is the vacuum step of a blank, which is the same stack with a layer of HfO₂, less this stack's.", "check_against_measurements": "This method missed its check: for six elements, differences between mean shifts were 0.32 V off, where 0.25 was allowed and predicting no change gives 0.44. That supports a large change's direction, and not its size. The other quantities are unchecked. Measured with Al alone, in other stacks: +40 mV for each 10¹⁴/cm² (Suarez-Segovia et al., IEEE Electron Device Letters), and +0.12 V for 0.56 nm of its oxide (Zheng et al., IEEE Transactions on Electron Devices, 2022). No measured shift was compared for Ba.", "limits": "There is no silicon channel, gate metal or fixed charge, and the layer was put at the interface by hand. The potentials have no explicit long-range electrostatics. PET-MAD's energies favour large dipoles more than r²SCAN's do, so it probably exaggerates differences between layers. The slab's free faces can set its gap. The melt's height is fixed by an assumed volume for each oxide, which the added thickness mostly repeats.", "note": "This is one small glass. Its step scatters from glass to glass by 0.6 to 1.2 V, depending on the layer, so only the mean of many is a prediction. A state's shares are as the DFT code divides it among the atoms, and another division would give other shares.", "zero_of_the_shifts": "The blank only adds HfO₂ to HfO₂, which should shift nothing, yet its vacuum step lies 0.26 ± 0.05 V from that of the stack with no layer, for an unknown cause. So the zero of these shifts is unsure by about that much, and those from the blank were mostly more negative than the measured ones.", "threshold_shift_of_all_cells_V": {"mean": -0.695, "standard_error": 0.081, "cells": 128, "mean_from_the_stack_with_no_layer": -0.43}, "r2SCAN": {"vacuum_step_hafnia_less_silica_eV": -0.936, "slab_gap_eV": 4.374, "highest_filled_state_shares": {"O": 0.95, "Si": 0.0, "Hf": 0.03, "Ba": 0.01, "Al": 0.01}, "lowest_empty_state_shares": {"O": 0.45, "Si": 0.0, "Hf": 0.5, "Ba": 0.03, "Al": 0.02}, "threshold_shift_V": -0.893, "largest_force_left_eV_per_angstrom": 0.058, "dopants": {"Al": {"effective_coordination_number": 4.15, "oxygen_bond_angstrom": 1.775, "share_of_its_oxygens_on_Si": 0.2, "share_of_its_oxygens_on_Hf": 0.8}, "Ba": {"effective_coordination_number": 5.39, "oxygen_bond_angstrom": 2.703, "share_of_its_oxygens_on_Si": 0.6, "share_of_its_oxygens_on_Hf": 0.45}}, "Si_O_Si_bridges": 44, "oxygens_on_one_Si": 8, "O_O_bonds": 0}, "structure_from_the_learned_potentials": {"cell_angstrom": [10.5, 10.5, 29.0], "elements": "O O Si O O Si O O O O Si Si O Si O O Si Si Si O Si O O O Si Si O O O O Si Si O O O O Si O O O O O Si O Si Si O Si O O O O Si O O O O O O O O Si O Si Si Si O O Si O O O O O Hf O O O O O O Hf Hf Hf Hf O Hf Hf O O O O O O O Hf O Hf O O O O O O Hf O Hf Hf O O Hf O Hf O O O O O Hf Hf Hf O O Hf O O O Hf O O O Hf Hf O O Hf O O O O Hf Hf O O O Ba O O O O Al O Ba O O Ba Al Al O Ba Al O", "tags": "100111001101111001110010100101000110100000010100001100010110011111110101211221212111122111112222212112211222112221221111111122221112212212112222111111111111111111", "positions_angstrom": [[9.6, 7.207, 12.036], [4.109, 6.675, 7.443], [1.584, 4.051, 7.966], [9.271, 9.828, 12.126], [7.361, 6.618, 10.807], [1.917, 3.057, 10.685], [2.352, 7.379, 5.69], [8.678, 5.124, 7.583], [3.08, 2.099, 10.072], [8.852, 3.54, 9.665], [1.629, 8.667, 6.41], [7.99, 7.016, 12.27], [1.038, 8.752, 12.946], [1.831, 8.651, 9.66], [6.615, 0.04, 12.223], [1.655, 8.47, 8.037], [7.398, 9.168, 8.499], [3.897, 7.332, 11.707], [7.972, 10.422, 11.362], [7.267, 3.167, 13.695], [3.836, 0.393, 6.268], [2.869, 3.189, 7.498], [4.948, 6.437, 15.823], [0.127, 3.354, 7.802], [3.627, 6.474, 14.869], [7.943, 5.652, 6.219], [7.91, 9.407, 5.399], [0.353, 8.691, 10.307], [6.96, 10.434, 7.579], [2.702, 7.578, 10.589], [5.672, 6.67, 7.863], [6.789, 10.482, 5.958], [5.194, 10.15, 5.718], [2.492, 10.109, 9.817], [4.69, 8.706, 11.901], [5.534, 3.272, 6.624], [10.395, 8.652, 11.876], [0.074, 8.82, 5.922], [6.182, 8.06, 8.559], [6.534, 6.389, 6.532], [7.602, 4.289, 5.347], [2.514, 9.981, 6.016], [3.943, 3.288, 6.269], [4.939, 0.316, 10.329], [9.007, 8.393, 6.125], [5.016, 10.306, 11.904], [3.984, 0.674, 7.874], [2.973, 6.073, 6.437], [8.116, 2.613, 7.25], [3.692, 1.853, 5.514], [0.489, 2.192, 10.724], [1.72, 4.252, 9.585], [9.042, 3.619, 8.098], [3.614, 4.779, 5.615], [7.008, 1.477, 5.314], [4.775, 6.123, 11.051], [8.846, 6.849, 5.572], [2.186, 3.602, 12.156], [7.992, 5.599, 13.16], [8.65, 8.45, 7.723], [5.913, 5.393, 8.831], [3.628, 0.694, 9.466], [8.412, 1.429, 10.982], [9.45, 2.619, 10.841], [7.738, 4.14, 12.517], [6.163, 5.587, 10.452], [7.301, 8.056, 13.203], [6.582, 4.227, 11.34], [7.038, 2.917, 6.084], [7.76, 9.587, 9.994], [1.665, 5.462, 7.188], [4.077, 0.631, 12.893], [0.358, 6.071, 23.68], [1.453, 9.727, 19.354], [2.441, 4.19, 19.456], [7.998, 7.813, 21.671], [5.278, 0.817, 21.866], [9.478, 1.575, 15.424], [8.043, 2.561, 23.625], [3.92, 9.524, 20.065], [0.353, 2.572, 23.685], [5.277, 9.576, 18.507], [2.466, 7.864, 19.6], [10.374, 5.965, 18.484], [5.157, 6.002, 18.149], [0.351, 9.574, 23.686], [6.75, 4.312, 23.253], [7.736, 7.739, 19.567], [9.42, 1.036, 17.974], [1.272, 9.85, 16.597], [4.377, 2.834, 16.023], [6.269, 4.337, 17.825], [7.998, 4.31, 21.667], [8.043, 9.558, 23.631], [5.278, 4.317, 21.863], [1.5, 7.823, 23.257], [0.028, 0.819, 21.869], [2.686, 0.91, 19.516], [2.748, 7.828, 21.67], [3.737, 2.655, 20.069], [7.225, 2.189, 16.191], [7.998, 0.809, 21.673], [5.278, 7.82, 21.865], [9.083, 7.532, 18.001], [5.656, 2.353, 17.458], [0.026, 7.822, 21.87], [4.162, 2.568, 22.152], [6.749, 7.813, 23.256], [6.767, 0.36, 17.69], [6.632, 2.379, 19.364], [1.498, 0.822, 23.26], [8.047, 6.057, 23.626], [9.414, 2.566, 22.154], [9.03, 2.544, 20.132], [5.602, 2.565, 23.68], [2.794, 9.574, 23.63], [6.256, 7.826, 17.967], [1.384, 6.002, 19.847], [7.711, 4.156, 19.52], [10.226, 9.397, 17.91], [10.499, 2.928, 17.039], [9.156, 4.304, 18.142], [3.63, 8.233, 17.878], [8.0, 0.844, 19.574], [2.749, 4.32, 21.667], [2.799, 6.072, 23.621], [2.796, 2.575, 23.628], [9.416, 6.066, 22.154], [2.892, 5.003, 15.012], [1.138, 4.61, 17.604], [3.956, 6.252, 19.841], [9.412, 9.569, 22.157], [6.747, 0.812, 23.257], [4.19, 0.815, 18.112], [5.605, 6.066, 23.677], [4.166, 6.069, 22.148], [9.136, 6.071, 20.091], [0.028, 4.317, 21.869], [1.454, 2.413, 18.898], [8.847, 9.535, 16.401], [1.503, 4.32, 23.255], [4.161, 9.569, 22.155], [5.6, 9.565, 23.683], [2.749, 0.826, 21.673], [9.197, 9.51, 19.821], [7.539, 7.368, 15.568], [3.619, 4.552, 17.863], [9.25, 3.64, 12.112], [6.667, 9.548, 19.915], [1.61, 2.672, 15.941], [8.301, 0.695, 16.545], [2.577, 7.616, 15.306], [1.342, 0.392, 14.204], [1.094, 7.616, 17.887], [3.63, 6.668, 13.201], [0.669, 5.306, 13.524], [2.914, 3.813, 16.34], [2.244, 8.42, 16.756], [9.552, 4.132, 15.514], [4.497, 3.057, 13.357], [8.373, 2.926, 15.055], [6.641, 5.989, 19.646]]}, "structure_after_r2SCAN": {"cell_angstrom": [10.5, 10.5, 29.0], "elements": "O O Si O O Si O O O O Si Si O Si O O Si Si Si O Si O O O Si Si O O O O Si Si O O O O Si O O O O O Si O Si Si O Si O O O O Si O O O O O O O O Si O Si Si Si O O Si O O O O O Hf O O O O O O Hf Hf Hf Hf O Hf Hf O O O O O O O Hf O Hf O O O O O O Hf O Hf Hf O O Hf O Hf O O O O O Hf Hf Hf O O Hf O O O Hf O O O Hf Hf O O Hf O O O O Hf Hf O O O Ba O O O O Al O Ba O O Ba Al Al O Ba Al O", "tags": "100111001101111001110010100101000110100000010100001100010110011111110101211221212111122111112222212112211222112221221111111122221112212212112222111111111111111111", "positions_angstrom": [[9.634, 7.25, 12.028], [4.109, 6.675, 7.443], [1.584, 4.051, 7.966], [9.274, 9.875, 12.114], [7.42, 6.593, 10.702], [1.808, 2.994, 10.65], [2.352, 7.379, 5.69], [8.678, 5.124, 7.583], [3.033, 2.085, 10.073], [8.82, 3.561, 9.659], [1.629, 8.667, 6.41], [8.022, 7.023, 12.162], [1.092, 8.877, 12.859], [1.814, 8.661, 9.643], [6.583, 0.044, 12.225], [1.655, 8.47, 8.037], [7.398, 9.168, 8.499], [3.859, 7.344, 11.628], [7.934, 10.393, 11.36], [7.07, 3.237, 13.611], [3.836, 0.393, 6.268], [2.869, 3.189, 7.498], [4.591, 6.41, 15.703], [0.127, 3.354, 7.802], [3.33, 6.335, 14.693], [7.943, 5.652, 6.219], [7.91, 9.407, 5.399], [0.333, 8.721, 10.272], [6.96, 10.434, 7.579], [2.684, 7.548, 10.499], [5.672, 6.67, 7.863], [6.789, 10.482, 5.958], [5.194, 10.15, 5.718], [2.506, 10.099, 9.816], [4.686, 8.697, 11.79], [5.534, 3.272, 6.624], [10.412, 8.702, 11.851], [0.074, 8.82, 5.922], [6.182, 8.06, 8.559], [6.534, 6.389, 6.532], [7.602, 4.289, 5.347], [2.514, 9.981, 6.016], [3.943, 3.288, 6.269], [4.952, 0.359, 10.306], [9.007, 8.393, 6.125], [4.994, 10.29, 11.864], [3.984, 0.674, 7.874], [2.973, 6.073, 6.437], [8.116, 2.613, 7.25], [3.692, 1.853, 5.514], [0.393, 2.116, 10.605], [1.697, 4.232, 9.586], [9.042, 3.619, 8.098], [3.614, 4.779, 5.615], [7.008, 1.477, 5.314], [4.799, 6.135, 11.056], [8.846, 6.849, 5.572], [1.993, 3.472, 12.15], [7.999, 5.603, 13.043], [8.65, 8.45, 7.723], [5.913, 5.393, 8.831], [3.622, 0.694, 9.462], [8.311, 1.393, 10.884], [9.368, 2.566, 10.794], [7.679, 4.136, 12.452], [6.173, 5.604, 10.422], [7.259, 8.07, 13.015], [6.564, 4.222, 11.253], [7.038, 2.917, 6.084], [7.748, 9.527, 10.009], [1.665, 5.462, 7.188], [4.02, 0.572, 12.84], [-0.208, 6.007, 23.425], [0.928, 9.678, 19.08], [2.008, 4.231, 19.177], [7.432, 7.748, 21.416], [4.712, 0.753, 21.612], [9.193, 1.63, 15.335], [7.476, 2.496, 23.371], [3.388, 9.454, 19.798], [-0.213, 2.507, 23.43], [4.762, 9.52, 18.242], [1.931, 7.835, 19.33], [9.864, 5.918, 18.295], [4.716, 5.893, 17.884], [-0.215, 9.509, 23.432], [6.184, 4.247, 22.998], [7.209, 7.699, 19.315], [8.984, 0.921, 17.799], [0.806, 9.705, 16.277], [4.1, 2.56, 15.635], [5.872, 4.263, 17.551], [7.432, 4.245, 21.413], [7.476, 9.493, 23.377], [4.711, 4.252, 21.608], [0.934, 7.758, 23.002], [-0.538, 0.755, 21.614], [2.199, 0.871, 19.264], [2.182, 7.764, 21.416], [3.194, 2.606, 19.825], [6.919, 2.198, 16.055], [7.432, 0.744, 21.418], [4.711, 7.756, 21.61], [8.579, 7.493, 17.755], [5.257, 2.247, 17.22], [-0.54, 7.757, 21.616], [3.596, 2.503, 21.897], [6.183, 7.748, 23.001], [6.298, 0.301, 17.421], [6.12, 2.307, 19.141], [0.932, 0.757, 23.006], [7.481, 5.992, 23.371], [8.847, 2.502, 21.9], [8.507, 2.467, 19.882], [5.035, 2.501, 23.425], [2.228, 9.509, 23.376], [5.761, 7.772, 17.748], [0.834, 6.01, 19.679], [7.221, 4.088, 19.268], [9.754, 9.336, 17.65], [10.182, 2.875, 16.954], [8.727, 4.201, 17.956], [3.115, 8.19, 17.599], [7.493, 0.766, 19.331], [2.183, 4.255, 21.412], [2.233, 6.008, 23.366], [2.23, 2.51, 23.374], [8.849, 6.001, 21.899], [2.826, 4.779, 14.662], [0.71, 4.604, 17.538], [3.366, 6.067, 19.496], [8.845, 9.504, 21.903], [6.181, 0.748, 23.003], [3.716, 0.779, 17.874], [5.039, 6.001, 23.422], [3.6, 6.004, 21.894], [8.567, 6.013, 19.84], [-0.539, 4.252, 21.614], [0.962, 2.326, 18.605], [8.408, 9.526, 16.119], [0.937, 4.255, 23.0], [3.595, 9.505, 21.901], [5.034, 9.5, 23.429], [2.182, 0.762, 21.419], [8.657, 9.422, 19.584], [7.15, 7.386, 15.391], [3.261, 4.318, 17.538], [9.169, 3.525, 12.111], [6.124, 9.507, 19.667], [1.267, 2.706, 15.755], [7.925, 0.688, 16.322], [2.037, 7.178, 15.172], [1.139, 0.571, 14.058], [0.592, 7.538, 17.643], [3.5, 6.744, 13.108], [0.433, 5.173, 13.575], [2.744, 3.598, 15.978], [1.738, 8.257, 16.462], [9.264, 4.212, 15.407], [4.415, 3.022, 13.035], [8.096, 2.995, 15.008], [6.105, 5.922, 19.405]]}, "run_times": ["melt and quench of 2 cells with the learned potential PET-MAD, 64 runs (162 atoms): 2,515 to 5,271 s each on 4 vCPUs (AMD EPYC, Intel Xeon).", "r²SCAN relaxation, 128 runs (162 atoms): 84 to 915 s each on 16 vCPUs (AMD EPYC, Intel Xeon).", "HSE06 single point, 4 runs (162 atoms): 379 to 1,149 s each on 16 vCPUs (AMD EPYC, Intel Xeon)."]}